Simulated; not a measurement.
{"formula": "C10H15Cl2N3Zn", "space_group": "P-1", "property": "band gap", "method": {"name": "HSE06, without phonons or spin–orbit coupling, but for the values that name the coupling", "program": "dft", "known_error": ""}, "notes": ["Coordinates of k are in the reciprocal axes of the conventional cell."], "structure": {"cell": {"a": 8.176, "b": 8.131, "c": 10.492, "alpha": 111.06, "beta": 95.99, "gamma": 104.82}, "sites": [["N", "2i", 0.1109, 0.1582, 0.3658], ["N", "2i", 0.2179, 0.0013, 0.786], ["N", "2i", 0.2231, 0.3074, 0.9898], ["H", "2i", 0.0408, 0.2928, 0.2424], ["H", "2i", 0.0589, 0.4162, 0.4238], ["H", "2i", 0.0845, 0.147, 0.4562], ["H", "2i", 0.0979, 0.4913, 0.0874], ["H", "2i", 0.1982, 0.8256, 0.5802], ["H", "2i", 0.2545, 0.7371, 0.7057], ["H", "2i", 0.3396, 0.3856, 0.4689], ["H", "2i", 0.3301, 0.245, 0.2927], ["H", "2i", 0.348, 0.693, 0.2841], ["H", "2i", 0.3533, 0.1118, 0.5311], ["H", "2i", 0.3638, -0.0095, 0.3558], ["H", "2i", 0.367, 0.6754, 0.9061], ["H", "2i", 0.3734, 0.3896, 0.713], ["H", "2i", 0.4655, 0.0285, 0.8822], ["H", "2i", 0.4673, 0.8032, 0.534], ["Zn", "2i", 0.0168, 0.1175, 0.8051], ["C", "2i", 0.0162, 0.2775, 0.3387], ["C", "2i", 0.1765, 0.8162, 0.6792], ["C", "2i", 0.2185, 0.4591, 0.0922], ["C", "2i", 0.2992, 0.2412, 0.3906], ["C", "2i", 0.3569, 0.0834, 0.8798], ["C", "2i", 0.3599, 0.5716, 0.203], ["C", "2i", 0.3685, 0.2594, 0.993], ["C", "2i", 0.3929, 0.1283, 0.4387], ["C", "2i", 0.4836, 0.6351, 0.9018], ["C", "2i", 0.4886, 0.4754, 0.7948], ["Cl", "2i", 0.0254, 0.3018, 0.6826], ["Cl", "2i", 0.1921, 0.8789, 0.068]], "relaxed_in": "r²SCAN+rVV10", "starting_structure": "a measured one from the Crystallography Open Database"}, "values": {"band_gap_eV": 3.71, "gap_type": "indirect, but nearly direct", "valence_top_at": "zone-boundary point k = (0, 0, 0.5)", "conduction_bottom_at": "zone-boundary point k = (0, 0.5, 0)", "least_direct_gap_eV": 3.73, "least_direct_gap_at": "zone-boundary point k = (0, 0, 0.5)", "band_gap_with_spin_orbit_eV": 3.71}, "ground_state": {"method": "r²SCAN+rVV10", "program": "dft", "energy_above_hull_meV_per_atom": 159, "band_gap_eV": 2.57, "magnetic_order": "none"}, "notes_on_the_results": {"notes": ["Spin–orbit coupling doesn't change the gap in r²SCAN on this structure, and so is taken not to change HSE06's.", "The remaining notes are on the crystal's structure and ground state.", "Its volume ends 8% smaller than in the measured structure from which it began. The calculation leaves out thermal and zero-point expansion."]}, "run_times": {"this_property": ["HSE06 single point with band energies (62 atoms, 18 k-points, bands at 7 k-points): 51 s on 32 vCPUs (Intel Xeon).", "r²SCAN single point, 2 runs (62 atoms): 18 s (18 k-points) and 37 s (75 k-points) on 16 vCPUs (Intel Xeon).", "r²SCAN single point with band energies, 3 runs (62 atoms, 18 k-points): from 21 s (bands at 38 k-points) to 24 s (bands at 30 k-points) on 16 vCPUs (Intel Xeon), summing to 68 s.", "r²SCAN+SOC single point with band energies (62 atoms, 18 k-points, with a search for the band edges over many further k-points): 65 s on 16 vCPUs (Intel Xeon).", "Together these used 77 vCPU-minutes.", "Of these, the runs added for a study of the band edges with spin–orbit coupling (methods run: r²SCAN, r²SCAN+SOC) used 50 vCPU-minutes.", "A calculation may also rest on runs that weren't added for it."]}}